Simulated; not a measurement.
{"formula": "Zr2NbZn6", "space_group": "P6/mmm", "property": "electric field gradients and quadrupole couplings", "method": {"name": "r²SCAN", "program": "dft", "known_error": "In our tests on 74 crystals, 83 quadrupole couplings of various elements lay typically 10% from the measured ones, and within 25% four times in five, though small ones can be far off."}, "notes": ["The gradients are for atoms at rest. Vzz is the tensor's principal value of largest size. A coupling is the size of eQVzz/h, for the isotope's tabulated quadrupole moment Q (Stone, IAEA, INDC(NDS)-0833, 2021)."], "caution": "Some of these results are doubtful; see the notes after them.", "values": {"sites": {"Zr": {"Vzz_1e21_V_per_m2": -14.2, "asymmetry": 0.0, "isotope": "91Zr", "quadrupole_coupling_size_MHz": 60.3, "highest_NQR_line_MHz": 18.1}, "Nb": {"Vzz_1e21_V_per_m2": -14.8, "asymmetry": 0.0, "Vzz_axis": "along c (towards a neighbouring Nb)", "isotope": "93Nb", "quadrupole_coupling_size_MHz": 115, "highest_NQR_line_MHz": 19.1}, "Zn": {"Vzz_1e21_V_per_m2": 4.9, "asymmetry": 0.1, "isotope": "67Zn", "quadrupole_coupling_size_MHz": 14.4, "highest_NQR_line_MHz": 4.33}}}, "structure": {"cell": {"a": 7.388, "c": 3.118}, "sites": [["Zr", "2c", "1/3", "2/3", 0], ["Nb", "1a", 0, 0, 0], ["Zn", "6k", 0.3297, 0, 0.5]], "relaxed_in": "r²SCAN", "starting_structure": "a calculated one from the Alexandria database"}, "ground_state": {"method": "r²SCAN", "program": "dft", "energy_above_hull_meV_per_atom": 78, "magnetic_order": "none"}, "notes_on_the_results": {"notes": ["By Löwdin's projections, Nb's d orbitals hold 4.88 electrons, and dxy + dx²−y² − (dxz + dyz)/2 − dz² is −0.18, with z along the axis of Vzz. These counts move charge from anions to cations, so they compare only between sites with like neighbours, and to about 0.03 electron. A positive imbalance makes Vzz more positive, but uneven p orbitals, which aren't counted, often outweigh it.", "At Zr and Zn, a coarser mesh of k-points may change the gradient by up to a quarter, or by 0.04 × 10²¹ V/m² where it is small."]}, "run_times": {"this_property": ["r²SCAN single point with electric field gradients (9 atoms, 3,146 k-points): 10 s on 16 vCPUs (AMD EPYC).", "r²SCAN single point with electric field gradients (9 atoms, 1,620 k-points): 26 s on 4 vCPUs (Intel Xeon).", "r²SCAN single point (9 atoms, 784 k-points): 27 s on 4 vCPUs (AMD EPYC).", "Together these used 6.2 vCPU-minutes."]}}